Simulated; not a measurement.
{"fragment": "BH2F", "formula": "BH2F", "face": "Pt(111)", "about": "Part of a network of reactions for the thermal atomic layer deposition of Pt on itself. The slab was cut from the crystal at rev-vdW-DF2's lattice (a = 3.954 Å), and is 6.8 Å thick, with its lowest 50% of atoms held. In rev-vdW-DF2's tests of this slab with Cl, CO and an adatom, a finer k-mesh than the energies' moved an energy of adsorption by up to 0.02 eV (1.5%), a wider cell (where the site was the same) by 0.03 eV (1.7%), and more held layers by 0.04 eV (2.7%), where the percentages are of those energies' mean size.", "method": "Plane-wave PAW DFT. rev-vdW-DF2 made the structures and vibrations, from starts that learned potentials proposed, and r²SCAN+rVV10, optB88-vdW and RPBE are single points on those structures. optB88-vdW is close kin to rev-vdW-DF2, so their agreement shows little, and RPBE has no dispersion, so it binds large fragments too weakly. A star marks what is adsorbed. Each fragment is alone in its cell on a clean face, where a film that grows is crowded and rough. Energies are electronic, with no zero-point energy unless they say so. The slab is Pt76, with its lowest 38 atoms held, in a cell of 1.29 nm² by 25 Å, with a dipole correction. Its k-mesh is 2×2 shifted for structures and 3×3 shifted for energies, which are extrapolated from a Gaussian smearing of 0.2 eV. Each energy had a search for lower electronic states. rev-vdW-DF2's also tested for a magnet, and the other methods have spin only where it found one. Free molecules and solids were relaxed in rev-vdW-DF2 too, in cells and meshes of their own, and each method has one cutoff for them and the slab. Atoms count as bonded within 1.22 times the sum of their covalent radii plus 0.1 Å, and hollows of different stacking aren't told apart. Wavenumbers are with the slab held still, so by the reduced mass the stretch of a bond to one of its atoms is too low, by up to about half where that atom is much the lighter.", "search": "The learned potential PET-MAD relaxed 40 starts, which were made by docking it at random sites. It then tried 16 changes to the lowest. Another learned potential relaxed 96 more starts. DFT relaxed 5 of the proposed structures.", "known_errors": ["Against 9 binding energies of H, O and small molecules on Ru, Rh and Ir, derived from measurements, the mean absolute error was 0.33 eV (29% of the mean size) in rev-vdW-DF2, 0.49 (43%) in r²SCAN+rVV10, 0.33 (29%) in optB88-vdW and 0.29 (25%) in RPBE. In rev-vdW-DF2, all of them were too strong. RPBE's error is mostly that of NH₃ and two alkanes, which it binds too weakly or not at all. In rev-vdW-DF2, 7 differences between them of over 0.2 eV (0.61 on average) were 25% off, and 100% had the right sign. So rev-vdW-DF2 missed our pass mark (0.2 eV and 25%, with differences under 50% off and 85% right in sign). Trends between faces are barely tested. No measured case had a halogen, a precursor or a large ligand, or was on Mo or a compound.", "A random 75 early fragments were searched again, about three times as hard and from another seed. In rev-vdW-DF2 that found a state over 0.1 eV lower (3% of a mean formation energy) in 6 of them, by at most 0.8 eV. The larger ones among them had had about 50 to 65 starts on PET-MAD, where later ones have 112."], "first_starts_that_became_something_else_on_PET-MAD": {"BF* + 2 H*": 39}, "outcome": "No minimum was found in which it stays whole. In rev-vdW-DF2 the lowest of its starts relaxed to BF* + 2 H*.", "run_times": ["a search for a fragment's poses with the learned potential PET-MAD (80 atoms): 191 s on 16 vCPUs (AMD EPYC).", "relaxations with a learned potential, and not DFT (80 atoms): 20 s on one shared H100.", "rev-vdW-DF2 relaxation of a slab, 6 runs (76 to 80 atoms): 85 to 1,428 s each on 16 vCPUs (AMD EPYC, Intel Xeon).", "rev-vdW-DF2 single point on a slab, with a search for lower electronic states, 2 runs (76 atoms): 26 to 482 s each on 16 vCPUs (AMD EPYC).", "r²SCAN+rVV10 single point on a slab, with a search for lower electronic states (76 atoms): 201 s on 16 vCPUs (AMD EPYC).", "optB88-vdW single point on a slab, with a search for lower electronic states (76 atoms): 106 s on 16 vCPUs (AMD EPYC).", "RPBE single point on a slab, with a search for lower electronic states (76 atoms): 88 s on 16 vCPUs (Intel Xeon)."]}